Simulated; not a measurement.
{"formula": "Ca2OsN4", "space_group": "P2_1", "property": "spin–orbit splittings at the band edges", "method": {"name": "r²SCAN with spin–orbit coupling", "program": "dft", "known_error": "In our tests on 11 semiconductors with no atom heavier than tellurium, r²SCAN's split-off energies were typically 5% under the measured ones (in Carrier and Wei, arXiv:cond-mat/0403409), while its gaps are usually too narrow, and its spin splittings have had only one test against measurement (Sakano et al., arXiv:1205.3005)."}, "notes": ["The bands, and so the gap, were made self-consistent with spin–orbit coupling, with no atom moved.", "Coordinates of k are in the reciprocal axes of the conventional cell.", "The remaining notes are on the crystal's structure and ground state.", "The gap in r²SCAN is typically 20 to 30% too narrow, by our tests."], "structure": {"cell": {"a": 5.735, "b": 5.977, "c": 6.741, "beta": 107.05}, "sites": [["Ca", "2a", 0.1968, 0, 0.0269], ["Ca", "2a", 0.2839, 0.8919, 0.569], ["Os", "2a", 0.2555, 0.4401, 0.797], ["N", "2a", 0.0625, 0.2027, 0.7091], ["N", "2a", 0.0639, 0.6783, 0.7831], ["N", "2a", 0.4245, 0.3884, 0.0567], ["N", "2a", 0.4637, 0.4897, 0.6503]], "relaxed_in": "r²SCAN", "starting_structure": "a guess, made by putting other elements into another crystal's structure, and relaxing or resizing it with learned potentials"}, "values": {"r²SCAN_gap_without_the_coupling_eV": 1.93, "r²SCAN_gap_with_the_coupling_eV": 1.92, "valence_top_at": "near k = (0.33, 0, −0.08)", "conduction_bottom_at": "Γ", "valence_spin_splitting_meV": 31, "conduction_spin_splitting_meV": 0, "conduction_spin_splitting_coefficient_α_eV_Å": 0.08}, "ground_state": {"method": "r²SCAN", "program": "dft", "energy_above_hull_meV_per_atom": 0, "magnetic_order": "none"}, "notes_on_the_results": {"notes": ["Without the coupling, neither edge is a threefold level that lies clear of the other bands, so no split-off energy is given.", "Spins at the valence edge: the band's two branches lie 31 meV apart, with their spins along [1 0 2]. The edge is a valley away from the k-points at which time reversal makes them meet, so it has no linear coefficient. Of such points the band comes nearest to the edge at the zone-boundary point k = (0.5, 0, 0), 58 meV lower, near which its branches part by 2αk, with α of 0.26 eV Å along [1 0 2] and next to nothing across it.", "Spins at the conduction edge: the band's two branches lie within 1 meV of each other. Near Γ they part by 2αk, with a linear coefficient α of 0.08 eV Å along [0 1 0], 0.06 roughly along [1 0 −3], and under 0.05 at right angles to both. The spins point towards the point or away from it, in a radial pattern, one way where k lies roughly along [3 0 1] and the other way where it lies across that. Their component along any one axis makes up at most 57% of their squared length, with each direction of k weighted by its splitting squared. Rashba's pattern makes up 0% of the spins' squared length, with the same weights."]}, "run_times": {"this_property": ["r²SCAN+SOC single point with band energies (14 atoms, 40 k-points, with a search for the band edges over many further k-points): 46 s on 16 vCPUs (Intel Xeon)."]}}